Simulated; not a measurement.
{"title": "Ligand's removal by a hydrogen atom, on α-cristobalite SiO₂(101) with 4.9 single silanols per nm²: first VO(OiPr)₃ binds at O–H and loses OiPr as iPrOH; and in this step an H atom takes the grafted group's OiPr, as iPrOH", "sort": "ligand's removal by a hydrogen atom", "process": "Steps of this sort occur in a plasma's half-cycle of atomic layer deposition. These molecules and this surface are one of many combinations that were calculated for comparison, and need not be a working process.", "equation": "O–VO(OiPr)₂* + H → O–VO(OiPr)* + iPrOH", "notation": "A star marks what is bound to the surface. The atoms before a grafted atom count the surface's hydrogens that its ligands have taken, and it may be bonded to more. OiPr is isopropoxo.", "surface": "α-cristobalite SiO₂(101) with 4.9 single silanols per nm², carrying the product of O–H* + VO(OiPr)₃ → O–VO(OiPr)₂* + iPrOH. Its V atom is bonded to one O of the face's own", "molecules": ["VO(OiPr)₃, triisopropoxooxovanadium", "H, hydrogen atom", "iPrOH, isopropanol"], "series": [{"series": "on α-cristobalite SiO₂(101) with 4.9 single silanols per nm²: first VOL₃ binds at O–H and loses L as HL; and in this step an H atom takes the grafted group's L, as HL", "what_changes": "the ligand L", "here": "OiPr"}], "method": {"slab": "The slab was cut from the bulk crystal, with two sheets of tetrahedra. Its lowest layers are held at the bulk's places, and their cut bonds are capped with H. Its top was annealed with the learned potential PET-MAD-S 1.6, and r²SCAN+rVV10 then chose among several forms. The cell has r²SCAN+rVV10's own lattice constants. For this record DFT relaxed all but the 40 held atoms of the slab's 135 (VSi₃₂C₆H₂₉O₆₇), in a periodic cell of 12.86 by 12.86 Å at 99° (1.63 nm²) that is 27.5 Å high.", "dft": "Plane-wave PAW DFT in our DFT code, with a cutoff of 540 eV (around which the plane waves fade out), the Γ point alone, Gaussian smearing of 0.01 eV and a dipole correction. Each gas is one molecule in a box, at the same cutoff. Structures were converged on r²SCAN+rVV10's own forces, to 0.03 eV/Å unless a doubt says otherwise, by our optimiser, in which a learned potential only chooses the next point. Each energy is then a single point with a search for lower electronic states, magnetic ones included. The values in HSE06-D3(BJ), rev-vdW-DF2, RPBE and ωB97M-V are such single points on r²SCAN+rVV10's structures, and not those methods' own minima or saddles. RPBE has no dispersion term, so can put a state that dispersion binds, as it does a large adsorbed molecule, far too high.", "search": "Paths were searched with the potential PET-MAD (PET-MAD-S 1.6, learned from r²SCAN without spin), with D3(BJ) added. From 2 choices of reacting atoms it relaxed 224 poses with the bonds half made, tried to climb from 32 of them to saddles, and drove the bonds from 20 other starts, and found 19 paths, repeats included. 2 of the lowest paths were then tried in DFT. The record gives one that runs downhill from the gas if there is one, and otherwise the lowest, preferring those without side reactions. Each saddle has a negative curvature in DFT, and was followed down on both sides. A lower path, or another reaction altogether, may exist. Any barrier between the gas and the path's start wasn't searched for in DFT.", "clusters": "A value “on a cluster” is the slab's in ωB97M-V, plus the named method's less ωB97M-V's on C3H14O5SiV, which is cut from each structure around the reacting atoms, with H on its 5 cut bonds. A gas is its own cluster. Those runs are our DFT code's, all-electron and scalar-relativistic, with the functionals in x2c-TZVPPall with added diffuse functions, and with no counterpoise correction. CCSD(T) is on restricted Hartree–Fock orbitals, with a frozen core and frozen natural orbitals, in x2c-TZVPPall, and MP2 adds the step to x2c-QZVPPall with diffuse functions, without extrapolating. Whatever the cluster leaves out, such as most of a molecule's binding by dispersion, stays the hybrid's. As a test of the cut, the change from r²SCAN+rVV10 to ωB97M-V in the barrier differs by 0.02 eV between cluster and slab, or 10% of that value.", "zero_point_terms": "They are harmonic, from the vibrations of 16 atoms at and around the reacting bonds, with all the others held. Each is for r²SCAN+rVV10's own states, and needn't suit a method whose value is between others.", "warnings": "The optimiser's points go through the program's interface for dynamics, which can warn of a trajectory's energy whenever the search jumps to an unrelated structure. A real change of electronic state at a given structure shows against its single point, and is then listed as a doubt."}, "known_errors": ["This sort of step hasn't been checked against measurements. Where 17 of our saddles' energies from the gas were set against experiments, mostly for small molecules on silicon and metals, r²SCAN+rVV10 was off by 0.38 eV on average (70% of their mean size), and too low in 16. On the same structures the error was 0.30 eV (55%) in rev-vdW-DF2, 0.28 eV (51%) in RPBE.", "In 97 random steps of this kind, searched with one potential, a second search with twice the tries found a path more than 0.1 eV lower, or one with no barrier, in 16, where barriers averaged 0.9 eV. Three slower ones hadn't ended, and neither search can find a mechanism that wasn't among its routes.", "On our structures, mostly of non-metals, VASP's single points repeated 133 of r²SCAN+rVV10's barriers to 0.008 eV on average (1% of their mean size), and 159 reaction energies to 0.012 eV (1%). A finer k-mesh moved such values by under 0.01 eV on average (under 1%), and by 0.17 eV at most.", "Energies are electronic ones, extrapolated to no smearing, with no zero-point, thermal or entropy terms and no spin–orbit coupling. They hold for this slab and coverage, and the slab's size wasn't varied for this case."], "reacting_bonds": {"site_and_mechanism": "at the ligand's O", "bonds_to_form": ["H136–O117"], "bonds_free_to_break_or_stay": ["V112–O117"]}, "outcome": "One saddle was found on the path. The path's largest rise is from the path's end to the products apart.", "values": [{"quantity": "barrier", "definition": "The energy of the saddle less that of intermediate 1. That minimum lies above the reactants apart in ωB97M-V, so there the rise from the gas is larger.", "eV": {"r²SCAN+rVV10": 0.15, "CCSD(T) on a cluster": 0.38, "HSE06-D3(BJ)": 0.29, "rev-vdW-DF2": 0.1, "RPBE": 0.24, "ωB97M-V": 0.35}, "agreement": "The slab's 4 methods with dispersion span 0.25 eV, or 167% of r²SCAN+rVV10's value.", "zero_point_term_to_add_eV": {"r²SCAN+rVV10": 0.03}}, {"quantity": "saddle's energy from the gas", "definition": "The energy of the saddle less that of the reactants apart. It's negative where the saddle lies below the gas's level.", "eV": {"r²SCAN+rVV10": 0.1, "CCSD(T) on a cluster": null, "HSE06-D3(BJ)": 0.27, "rev-vdW-DF2": 0.04, "RPBE": 0.3, "ωB97M-V": 0.39}, "agreement": "The slab's 4 methods with dispersion agree on the sign, and span 0.35 eV. RPBE, without dispersion, has the same sign as r²SCAN+rVV10.", "zero_point_term_to_add_eV": {"r²SCAN+rVV10": 0.05}}, {"quantity": "reverse barrier", "definition": "The energy of the saddle less that of the path's end.", "eV": {"r²SCAN+rVV10": 2.19, "CCSD(T) on a cluster": 2.99, "HSE06-D3(BJ)": 2.76, "rev-vdW-DF2": 1.85, "RPBE": 1.77, "ωB97M-V": 3.27}, "agreement": "The slab's 4 methods with dispersion span 1.42 eV, or 65% of r²SCAN+rVV10's value.", "zero_point_term_to_add_eV": {"r²SCAN+rVV10": -0.27}}, {"quantity": "largest rise", "definition": "Each method's own largest rise from one state to a later one, between the reactants and the products, among the states that it calculated. In r²SCAN+rVV10 it's from the path's end to the products apart.", "eV": {"r²SCAN+rVV10": 1.2, "CCSD(T) on a cluster": 1.26, "HSE06-D3(BJ)": 1.1, "rev-vdW-DF2": 1.04, "RPBE": 0.37, "ωB97M-V": 1.19}, "agreement": "The slab's 4 methods with dispersion span 0.16 eV, or 13% of r²SCAN+rVV10's value.", "zero_point_term_to_add_eV": {"r²SCAN+rVV10": -0.07}}, {"quantity": "adsorption energy", "definition": "The energy of intermediate 1 less that of the reactants apart. It's negative where the gas binds, before it reacts. Only places near the reacting sites were searched.", "eV": {"r²SCAN+rVV10": -0.05, "CCSD(T) on a cluster": null, "HSE06-D3(BJ)": -0.02, "rev-vdW-DF2": -0.06, "RPBE": 0.05, "ωB97M-V": 0.04}, "agreement": "The slab's 4 methods with dispersion disagree on the sign, and span 0.10 eV. RPBE, without dispersion, has the opposite sign to r²SCAN+rVV10.", "zero_point_term_to_add_eV": {"r²SCAN+rVV10": 0.02}}, {"quantity": "reaction energy", "definition": "The energy of the products apart less that of the reactants apart. It's negative where the step releases energy. The surface after was relaxed from this path's end, and may not be in its lowest form.", "eV": {"r²SCAN+rVV10": -0.89, "CCSD(T) on a cluster": null, "HSE06-D3(BJ)": -1.39, "rev-vdW-DF2": -0.76, "RPBE": -1.1, "ωB97M-V": -1.7}, "agreement": "The slab's 4 methods with dispersion agree on the sign, and span 0.94 eV, or 106% of r²SCAN+rVV10's value. RPBE, without dispersion, has the same sign as r²SCAN+rVV10.", "zero_point_term_to_add_eV": {"r²SCAN+rVV10": 0.24}}, {"quantity": "reaction energy before anything leaves", "definition": "The energy of the path's end less that of the reactants apart.", "eV": {"r²SCAN+rVV10": -2.08, "CCSD(T) on a cluster": null, "HSE06-D3(BJ)": -2.49, "rev-vdW-DF2": -1.8, "RPBE": -1.47, "ωB97M-V": -2.88}, "agreement": "The slab's 4 methods with dispersion agree on the sign, and span 1.08 eV, or 52% of r²SCAN+rVV10's value. RPBE, without dispersion, has the same sign as r²SCAN+rVV10.", "zero_point_term_to_add_eV": {"r²SCAN+rVV10": 0.31}}, {"quantity": "desorption energy of what leaves", "definition": "The energy of the products apart less that of the path's end. It includes the surface's relaxation afterwards, and no barrier to it was searched for.", "eV": {"r²SCAN+rVV10": 1.2, "CCSD(T) on a cluster": 1.26, "HSE06-D3(BJ)": 1.1, "rev-vdW-DF2": 1.04, "RPBE": 0.37, "ωB97M-V": 1.19}, "agreement": "The slab's 4 methods with dispersion agree on the sign, and span 0.16 eV, or 13% of r²SCAN+rVV10's value. RPBE, without dispersion, has the same sign as r²SCAN+rVV10.", "zero_point_term_to_add_eV": {"r²SCAN+rVV10": -0.07}}], "rate_constants": {"about": "log₁₀ of rates in s⁻¹ over one saddle at one site, by harmonic transition-state theory. Each takes its method's energies, and r²SCAN+rVV10's quantum vibrations of the atoms that the zero-point terms cover, with those under 50 cm⁻¹ raised to that. The spread is that of the methods with dispersion. It isn't the whole error, since tunnelling, other paths, anharmonic motion and the other atoms' entropy are left out. None is given where a barrier is too low for the theory, or from a molecule that the method binds by under 3kT. They haven't been checked against measurements, and aren't rates of growth or etching.", "tables": [{"of": "From the gas over the saddle. It's for a free site and an ideal gas at 1 Torr, and holds while adsorbed molecules mostly desorb again. None is given where they would mostly fill the site.", "rates": [{"celsius": 100, "log10_per_second": {"r²SCAN+rVV10": 3.4, "HSE06-D3(BJ)": 1.1, "rev-vdW-DF2": 4.2, "RPBE": 0.8, "ωB97M-V": -0.5}, "spread_in_decades": 4.7}, {"celsius": 200, "log10_per_second": {"r²SCAN+rVV10": 3.8, "HSE06-D3(BJ)": 2.0, "rev-vdW-DF2": 4.4, "RPBE": 1.7, "ωB97M-V": 0.7}, "spread_in_decades": 3.7}, {"celsius": 300, "log10_per_second": {"r²SCAN+rVV10": 4.1, "HSE06-D3(BJ)": 2.6, "rev-vdW-DF2": 4.6, "RPBE": 2.3, "ωB97M-V": 1.5}, "spread_in_decades": 3.1}, {"celsius": 400, "log10_per_second": {"r²SCAN+rVV10": 4.2, "HSE06-D3(BJ)": 3.0, "rev-vdW-DF2": 4.7, "RPBE": 2.7, "ωB97M-V": 2.1}, "spread_in_decades": 2.6}]}, {"of": "Backwards from the path's end over the saddle. The molecule can desorb instead, so this doesn't rank gases by how readily they react.", "rates": [{"celsius": 100, "log10_per_second": {"r²SCAN+rVV10": -13.1, "CCSD(T) on a cluster": -23.9, "HSE06-D3(BJ)": -20.9, "rev-vdW-DF2": -8.5, "RPBE": -7.5, "ωB97M-V": -27.8}, "spread_in_decades": 19.3}, {"celsius": 200, "log10_per_second": {"r²SCAN+rVV10": -7.5, "CCSD(T) on a cluster": -16.0, "HSE06-D3(BJ)": -13.6, "rev-vdW-DF2": -3.9, "RPBE": -3.1, "ωB97M-V": -19.1}, "spread_in_decades": 15.2}, {"celsius": 300, "log10_per_second": {"r²SCAN+rVV10": -3.8, "CCSD(T) on a cluster": -10.9, "HSE06-D3(BJ)": -8.9, "rev-vdW-DF2": -0.8, "RPBE": -0.2, "ωB97M-V": -13.4}, "spread_in_decades": 12.6}, {"celsius": 400, "log10_per_second": {"r²SCAN+rVV10": -1.2, "CCSD(T) on a cluster": -7.2, "HSE06-D3(BJ)": -5.5, "rev-vdW-DF2": 1.3, "RPBE": 1.9, "ωB97M-V": -9.4}, "spread_in_decades": 10.7}]}]}, "notes": ["Where two minima follow each other on the path, the saddle between them wasn't located. They can differ in conformation or in bonding.", "A separate search over sites and conformers found no product of this equation alone that lies more than 0.05 eV below this path's.", "In the potential, 9 of the 19 paths that were found reached the product with no saddle.", "CCSD(T) on a cluster gave no energy for the surface before the step. Its T₁ diagnostic of 0.026 is too large for one reference to be trusted."], "states": {"about": "All of these are r²SCAN+rVV10's, unless a key names another method. An atom's number is its place in the cell, and a bonded neighbour is any atom within about 1.3 times the sum of the covalent radii, which at a saddle can be a mere contact. Energies count from the surface before the step, with any arriving gas far away. An imaginary wavenumber is from DFT's curvature along a direction that the optimiser's model gave, so its size is a lower limit. Atoms' moments are Hirshfeld's. A slab's gap and edges are those of the whole thin slab at its k-points, surface states and underside included, so they aren't the material's own. Where a molecule has no bound empty level, its LUMO is a state of its box. The dipole is the whole cell's, and is positive where its positive end is on top.", "in_order": [{"state": "the surface before the step", "is": "a minimum", "lengths_Å": {"V112–O117": 1.74}, "bonded_neighbours_Å": {"V112": "O113 1.59, O117 1.74, O128 1.77, O98 1.77", "O117": "C115 1.44, V112 1.74"}, "bader_charges_e": {"V112": 2.26, "O117": -1.05}, "gap_eV": {"r²SCAN+rVV10": 4.04, "HSE06-D3(BJ)": 5.24}, "band_edges_from_the_vacuum_eV": {"r²SCAN+rVV10": {"highest_filled": -7.28, "lowest_empty": -3.24}, "HSE06-D3(BJ)": {"highest_filled": -8.05, "lowest_empty": -2.81}}, "dipole_e_Å": 0.4}, {"state": "the arriving gas", "is": "an atom of H", "bonded_neighbours_Å": {"H136": "none"}, "bader_charges_e": {"H136": 0.0}, "moments_muB": {"molecule": 1.0, "H136": 1.0}}, {"state": "the path's start", "is": "a minimum", "energy_eV": -0.05, "lengths_Å": {"H136–O117": 2.66, "V112–O117": 1.74}}, {"state": "intermediate 1", "is": "a minimum", "energy_eV": -0.05, "lengths_Å": {"H136–O117": 2.66, "V112–O117": 1.74}, "bonded_neighbours_Å": {"V112": "O113 1.59, O117 1.74, O128 1.77, O98 1.77", "O117": "C115 1.44, V112 1.74", "H136": "none"}, "bader_charges_e": {"V112": 2.26, "O117": -1.05, "H136": 0.0}, "moments_muB": {"cell": 1.0, "H136": 0.9}, "gap_eV": {"r²SCAN+rVV10": 3.93, "HSE06-D3(BJ)": 5.11}, "dipole_e_Å": 0.37}, {"state": "the saddle", "is": "a saddle", "energy_eV": 0.1, "lengths_Å": {"H136–O117": 1.61, "V112–O117": 1.78}, "angles_deg": {"V112–O117–H136": 119}, "imaginary_wavenumber_per_cm": 918, "bonded_neighbours_Å": {"V112": "O113 1.59, O128 1.77, O98 1.77, O117 1.78", "O117": "C115 1.46, V112 1.78", "H136": "none"}, "bader_charges_e": {"V112": 2.23, "O117": -1.03, "H136": 0.04}, "moments_muB": {"cell": 1.0, "H136": 0.62, "V112": 0.23}, "gap_eV": {"r²SCAN+rVV10": 1.7, "HSE06-D3(BJ)": 2.43}, "dipole_e_Å": 0.31}, {"state": "the path's end", "is": "a minimum", "energy_eV": -2.08, "lengths_Å": {"H136–O117": 0.97, "V112–O117": 2.07}, "bonded_neighbours_Å": {"V112": "O113 1.59, O98 1.87, O128 1.88, O117 2.07, O104 2.23", "O117": "H136 0.97, C115 1.46, V112 2.07", "H136": "O117 0.97"}, "bader_charges_e": {"V112": 2.08, "O117": -1.13, "H136": 0.6}, "moments_muB": {"cell": 1.0, "V112": 0.99, "O113": -0.11}, "gap_eV": {"r²SCAN+rVV10": 2.11, "HSE06-D3(BJ)": 4.26}, "dipole_e_Å": 0.4, "other_bonds_since_the_reactants": "O104–V112 formed"}, {"state": "the surface after the step", "is": "a minimum", "bonded_neighbours_Å": {"V112": "O113 1.58, O128 1.85, O98 1.85, O104 2.09"}, "bader_charges_e": {"V112": 2.05}, "moments_muB": {"cell": 1.0, "V112": 0.98, "O113": -0.11}, "gap_eV": {"r²SCAN+rVV10": 1.74, "HSE06-D3(BJ)": 3.84}, "band_edges_from_the_vacuum_eV": {"r²SCAN+rVV10": {"highest_filled": -4.97, "lowest_empty": -3.23}, "HSE06-D3(BJ)": {"highest_filled": -6.48, "lowest_empty": -2.64}}, "dipole_e_Å": -0.19, "other_bonds_since_the_reactants": "O104–V112 formed"}, {"state": "the leaving gas", "is": "a molecule of C₃H₈O", "lengths_Å": {"H136–O117": 0.96}, "bonded_neighbours_Å": {"O117": "H136 0.96, C115 1.43", "H136": "O117 0.96"}, "bader_charges_e": {"O117": -1.11, "H136": 0.55}, "homo_lumo_gap_eV": {"r²SCAN+rVV10": 6.31, "HSE06-D3(BJ)": 6.9}}]}, "structures": {"about": "Positions in Å of the reacting groups and the atoms that hold them, with the vacuum along +z. The slab is periodic in its plane, so two bonded atoms may be printed a cell apart. The minima and saddles are r²SCAN+rVV10's.", "the path's start": "O98 1.27 11.34 13.72; O104 5.03 11.62 14.29; V112 1.67 11.37 15.45; O113 2.82 10.33 15.75; C114 -0.30 8.70 15.52; C115 -0.29 9.64 16.72; C116 -1.67 9.87 17.29; O117 0.23 10.92 16.32; H118 0.71 8.54 15.14; H119 -0.69 7.72 15.82; H120 -0.93 9.10 14.73; H121 0.39 9.25 17.49; H122 -2.34 10.26 16.52; H123 -1.63 10.57 18.12; H124 -2.09 8.92 17.65; O128 2.21 13.00 15.88; H136 0.66 11.61 18.86", "the saddle": "O98 1.23 11.33 13.72; O104 5.06 11.63 14.29; V112 1.74 11.36 15.42; O113 2.92 10.34 15.70; C114 -0.14 8.78 15.53; C115 -0.25 9.67 16.75; C116 -1.68 9.88 17.18; O117 0.34 10.97 16.46; H118 0.89 8.63 15.22; H119 -0.56 7.80 15.76; H120 -0.71 9.20 14.70; H121 0.35 9.25 17.58; H122 -2.25 10.33 16.37; H123 -1.73 10.53 18.06; H124 -2.13 8.92 17.43; O128 2.22 13.00 15.87; H136 0.08 11.86 17.78", "the path's end": "O98 1.60 11.26 13.78; O104 4.54 11.58 14.15; V112 2.62 11.77 15.26; O113 3.10 10.70 16.34; C114 -0.56 10.38 15.97; C115 -0.05 11.43 16.93; C116 -1.15 12.28 17.53; O117 0.84 12.31 16.18; H118 0.25 9.79 15.55; H119 -1.24 9.71 16.50; H120 -1.11 10.85 15.15; H121 0.55 10.96 17.71; H122 -1.74 12.75 16.73; H123 -0.75 13.06 18.18; H124 -1.82 11.66 18.13; O128 2.98 13.59 15.55; H136 1.07 13.08 16.71"}, "run_times": ["search for the lowest product with the learned potential PET-MAD and D3(BJ), 2 runs (136 to 147 atoms): 551 to 561 s each on 16 vCPUs (AMD EPYC, Intel Xeon).", "first guesses at the step's saddles with the learned potential PET-MAD and D3(BJ) (147 atoms): 658 s on 16 vCPUs (AMD EPYC).", "relaxations with a learned potential, and not DFT (135 atoms): 53 s on one shared H100.", "checks of the proposed structures with the learned potential PET-MAD and D3(BJ) (147 atoms): 86 s on 8 vCPUs (AMD EPYC).", "r²SCAN+rVV10 relaxation in our DFT code, with the learned potential PET-MAD choosing the steps, 13 runs (112 to 136 atoms): 32 to 1,370 s each on 16 vCPUs (AMD EPYC, Intel Xeon).", "r²SCAN+rVV10 single point in our DFT code, with a search for lower electronic states, 17 runs (112 to 136 atoms): 43 to 356 s each on 16 vCPUs (AMD EPYC, AMD EPYC 9755, AMD EPYC 9R45, Intel Xeon, Intel Xeon 6975P-C).", "r²SCAN+rVV10 relaxation of a molecule in our DFT code, with the learned potential PET-MAD choosing the steps (35 atoms): 56 s on 16 vCPUs (Intel Xeon).", "r²SCAN+rVV10 single point of a molecule in our DFT code, with a search for lower electronic states (35 atoms): 51 s on 16 vCPUs (AMD EPYC).", "search for the step's paths with the learned potential PET-MAD and D3(BJ) (136 atoms): 3,652 s on 16 vCPUs (AMD EPYC).", "r²SCAN+rVV10 relaxation of a molecule in our DFT code, with the learned potential PET-MAD choosing the steps, 3 runs (1 to 12 atoms): 20 to 50 s each on 8 vCPUs (AMD EPYC, Intel Xeon).", "r²SCAN+rVV10 single point of a molecule in our DFT code, with a search for lower electronic states, 3 runs (1 to 12 atoms): 23 to 33 s each on 8 vCPUs (AMD EPYC, AMD EPYC 9755).", "r²SCAN+rVV10 search for saddles and their ends in our DFT code, with the learned potential PET-MAD choosing the steps (136 atoms): 3,645 s on 16 vCPUs (Intel Xeon).", "rev-vdW-DF2 single point of a molecule in our DFT code, with a search for lower electronic states, 2 runs (1 to 12 atoms): 17 to 33 s each on 8 vCPUs (AMD EPYC).", "RPBE single point of a molecule in our DFT code, with a search for lower electronic states, 2 runs (1 to 12 atoms): 10 to 29 s each on 8 vCPUs (AMD EPYC, Intel Xeon).", "HSE06-D3(BJ) single point of a molecule in our DFT code, with a search for lower electronic states, 2 runs (1 to 12 atoms): 9 to 43 s each on 8 vCPUs (AMD EPYC).", "ωB97M-V single point of a molecule in our DFT code, with a search for lower electronic states, 2 runs (1 to 12 atoms): 31 to 92 s each on 8 vCPUs (AMD EPYC).", "rev-vdW-DF2 single point in our DFT code, with a search for lower electronic states (135 atoms): 95 s on 16 vCPUs (AMD EPYC 9755).", "RPBE single point in our DFT code, with a search for lower electronic states (135 atoms): 127 s on 16 vCPUs (Intel Xeon).", "HSE06-D3(BJ) single point in our DFT code, with a search for lower electronic states (135 atoms): 15 s on one H100.", "ωB97M-V single point in our DFT code, with a search for lower electronic states (135 atoms): 55 s on one H100.", "rev-vdW-DF2 single points on 4 structures in our DFT code, with a search for lower electronic states (136 atoms): 380 s on 16 vCPUs (AMD EPYC).", "RPBE single points on 4 structures in our DFT code, with a search for lower electronic states (136 atoms): 396 s on 16 vCPUs (Intel Xeon 6975P-C).", "HSE06-D3(BJ) single points on 4 structures in our DFT code, with a search for lower electronic states (136 atoms): 73 s on one H100.", "ωB97M-V single points on 4 structures in our DFT code, with a search for lower electronic states (136 atoms): 198 s on one H100.", "r²SCAN+rVV10 force constants by finite differences in our DFT code, 5 runs (124 to 136 atoms): 1,372 to 1,969 s each on 16 vCPUs (AMD EPYC, Intel Xeon).", "r²SCAN+rVV10 force constants by finite differences in our DFT code, 2 runs (1 to 12 atoms): 34 to 356 s each on 8 vCPUs (AMD EPYC).", "single points of a molecule or a capped cluster in HSE06-D3(BJ), ωB97M-V, r²SCAN+rVV10, in a triple-zeta basis, in our DFT code, 7 runs (1 to 24 atoms): 3 to 550 s each on 8 vCPUs (AMD EPYC, Intel Xeon).", "CCSD(T) of a molecule or a capped cluster in a triple-zeta basis, with MP2 in a quadruple-zeta one, in our DFT code, 4 runs (23 to 24 atoms): 69 to 1,050 s each on 32 vCPUs (AMD EPYC, Intel Xeon).", "CCSD(T) of a molecule or a capped cluster in a triple-zeta basis, with MP2 in a quadruple-zeta one, in our DFT code, 2 runs (1 to 12 atoms): 2 to 52 s each on 8 vCPUs (AMD EPYC, Intel Xeon).", "CCSD(T) of a molecule or a capped cluster in a triple-zeta basis, with MP2 in a quadruple-zeta one, in our DFT code (12 atoms): 209 s on 16 vCPUs (AMD EPYC 9755)."]}